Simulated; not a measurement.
{"series": "Cu adatoms on monolayer WSe₂, under strain", "what_changes": "the biaxial strain", "about": "These values are gathered from the members' own records, and the series may have further members that aren't given here. A pair of members is compared in the methods that have both. The methods disagree on it if two put it in opposite orders, each by more than any stated margin, and it's otherwise too close to tell if one is within that margin. Signs are counted likewise. A percentage is null where the mean size is within the margin. Agreement between methods doesn't show that they're right.", "quantities": [{"quantity": "barrier for hopping, in the easiest direction, in eV", "methods_and_checks": ["Plane-wave PAW in the DFT code. Sites and paths were searched on a learned potential that was corrected to each member's first method, and were converged in every semilocal one, while any hybrid's values are single points. A barrier for hopping is the highest saddle on the lowest route that was found from the adatom's lowest site to a copy of it, less that site's energy. On flat faces, mostly of metals, r²SCAN+rVV10's barriers have a median error of 26% against 87 measurements, which misses our mark of 20%. Only 9 of them weren't on metals."], "members": [{"member": "no strain", "r²SCAN+rVV10": 0.242, "rev-vdW-DF2": 0.139, "PBEsol": 0.265, "HSE06": 0.089}, {"member": "1.5% of biaxial tension", "r²SCAN+rVV10": 0.269, "rev-vdW-DF2": 0.159, "PBEsol": 0.289, "HSE06": 0.119}, {"member": "3% of biaxial tension", "r²SCAN+rVV10": 0.298, "rev-vdW-DF2": 0.18, "PBEsol": 0.311, "HSE06": 0.188}], "agreement": {"margin": 0.02, "all methods": {"on_each_member's_sign": {"agree": 3, "disagree": 0}, "on_each_pair's_order": {"agree": 2, "disagree": 0, "too_close_to_tell": 1}}, "rev-vdW-DF2 against r²SCAN+rVV10": {"on_each_member's_sign": {"agree": 3, "disagree": 0}, "on_each_pair's_order": {"agree": 2, "disagree": 0, "too_close_to_tell": 1}, "mean_difference": -0.11, "mean_absolute_difference_as_percent_of_the_mean_size": 40.9, "mean_absolute_difference_in_changes_between_members_as_percent_of_their_mean_size": 26.8}, "PBEsol against r²SCAN+rVV10": {"on_each_member's_sign": {"agree": 3, "disagree": 0}, "on_each_pair's_order": {"agree": 3, "disagree": 0}, "mean_difference": 0.0187, "mean_absolute_difference_as_percent_of_the_mean_size": 6.9, "mean_absolute_difference_in_changes_between_members_as_percent_of_their_mean_size": 17.9}, "HSE06 against r²SCAN+rVV10": {"on_each_member's_sign": {"agree": 3, "disagree": 0}, "on_each_pair's_order": {"agree": 3, "disagree": 0}, "mean_difference": -0.138, "mean_absolute_difference_as_percent_of_the_mean_size": 51.1, "mean_absolute_difference_in_changes_between_members_as_percent_of_their_mean_size": 76.8}}}, {"quantity": "adsorption energy, in eV", "methods_and_checks": ["Plane-wave PAW in the DFT code. Sites and paths were searched on a learned potential that was corrected to each member's first method, and were converged in every semilocal one, while any hybrid's values are single points. An adsorption energy is from the clean slab and the free atom, and is negative where the atom binds. Against 26 measured adsorption energies of metal atoms, nearly all on metals, r²SCAN+rVV10's median error is 26% (0.53 eV; always guessing the measured median gives 15%), and it binds too strongly in 21. That misses our mark of 10%."], "members": [{"member": "no strain", "r²SCAN+rVV10": -1.32, "rev-vdW-DF2": -1.009, "PBEsol": -1.381, "HSE06+D3(BJ)": -1.053}, {"member": "1.5% of biaxial tension", "r²SCAN+rVV10": -1.369, "rev-vdW-DF2": -1.046, "PBEsol": -1.425, "HSE06+D3(BJ)": -1.095}, {"member": "3% of biaxial tension", "r²SCAN+rVV10": -1.427, "rev-vdW-DF2": -1.089, "PBEsol": -1.473, "HSE06+D3(BJ)": -1.183}], "agreement": {"margin": 0.02, "all methods": {"on_each_member's_sign": {"agree": 3, "disagree": 0}, "on_each_pair's_order": {"agree": 3, "disagree": 0}}, "rev-vdW-DF2 against r²SCAN+rVV10": {"on_each_member's_sign": {"agree": 3, "disagree": 0}, "on_each_pair's_order": {"agree": 3, "disagree": 0}, "mean_difference": 0.324, "mean_absolute_difference_as_percent_of_the_mean_size": 23.6, "mean_absolute_difference_in_changes_between_members_as_percent_of_their_mean_size": 25.2}, "PBEsol against r²SCAN+rVV10": {"on_each_member's_sign": {"agree": 3, "disagree": 0}, "on_each_pair's_order": {"agree": 3, "disagree": 0}, "mean_difference": -0.0543, "mean_absolute_difference_as_percent_of_the_mean_size": 4.0, "mean_absolute_difference_in_changes_between_members_as_percent_of_their_mean_size": 14.0}, "HSE06+D3(BJ) against r²SCAN+rVV10": {"on_each_member's_sign": {"agree": 3, "disagree": 0}, "on_each_pair's_order": {"agree": 3, "disagree": 0}, "mean_difference": 0.262, "mean_absolute_difference_as_percent_of_the_mean_size": 19.1, "mean_absolute_difference_in_changes_between_members_as_percent_of_their_mean_size": 28.0}}}]}